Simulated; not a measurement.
{"formula": "Ba4RhO6", "space_group": "R-3c", "property": "infrared spectrum", "method": {"name": "PBEsol+U (U = 3.5 eV on Rh), from the harmonic vibrations at Γ and the Born charges", "program": "dft", "known_error": "In our tests of r²SCAN on 200 measured infrared and Raman lines of 41 crystals, half of the frequencies were within 1.6% and nine in ten within 7%, soft ones worst, but no intensity was compared with a measurement; none of those tests was on a magnet or was in PBEsol+U."}, "notes": ["By symmetry, the optical modes are 4A1g + 10Eg, seen in Raman spectra alone; 6A2u + 11Eu, seen in infrared spectra alone; and 5A1u + 6A2g, seen in neither.", "Only a few kinds of bond are examined in naming a mode's motion, so it may also stretch others.", "The magnetic order has less symmetry than the atoms, and the modes are averaged over its domains, so any splitting that it causes is left out.", "The lines are at their harmonic, transverse frequencies. Stability away from Γ wasn't calculated. Intensities are areas, averaged over directions and for a mole of the formula as it's written. A relative one has the largest as 100, and is null where symmetry forbids the line. Brackets give the direction of the field that is absorbed. Only the main shares of the kinetic energy are given.", "The remaining notes are on the crystal's structure and ground state.", "r²SCAN can choose the wrong magnetic order, or give one to a crystal that really has none."], "caution": "The crystal's structure or ground state is in some doubt; see the notes after the results.", "values": {"infrared_active_lines": 17, "strongest_line_cm-1": null}, "structure": {"cell": {"a": 10.223, "c": 12.652}, "sites": [["Ba", "6a", 0, 0, 0.25], ["Ba", "18e", 0.3691, 0, 0.25], ["Rh", "6b", 0, 0, 0], ["O", "36f", 0.0219, 0.176, 0.4064]], "relaxed_in": "r²SCAN", "starting_structure": "a calculated one from the Alexandria database"}, "ground_state": {"method": "r²SCAN", "program": "dft", "energy_above_hull_meV_per_atom": 0, "magnetic_order": "antiferromagnetic"}, "notes_on_the_results": {"notes": ["In r²SCAN the gap is under 0.3 eV, so the crystal was relaxed again in PBEsol+U, with a U of 3.5 eV on Rh. These results are for that crystal, and the structure that is given is the one from which it began. The new cell is 3.2% smaller, and its gap on the k-mesh is 0.24 eV. In PBEsol+U the least direct gap is only 0.26 eV, under our limit of 0.3 eV, below which the response to a field may not be converged. So the spectrum's numbers are only as calculated, and none but the number of lines counts as a value.", "The Born charges, as means over directions and each element's atoms, are 2.87 for Ba, 3.07 for Rh and −2.43 for O. A line's dipole needn't follow from the mean Born charges, since their principal values run from 1.81 to 4.99 for Ba and from −3.42 to −1.84 for O.", "The remaining notes are on the crystal's structure and ground state.", "A distortion to a lower symmetry strains the crystal by up to 0.5% and shifts atoms by up to 0.05 Å, which is averaged out in the structure that is given.", "Without a U, the gap in r²SCAN of a compound with moments on an open d shell can be several times too narrow.", "The ground state leaves out spin–orbit coupling, which is strong on Rh, and can change or remove the moments, and with them the order and any gap."]}, "run_times": {"this_property": ["PBEsol+U single point, 7 runs (44 atoms, spin-polarised): from 16 s to 39 s (both of those: 16 k-points) on 16 vCPUs, summing to 2.8 min.", "PBEsol+U search for the lowest filling of the orbitals (44 atoms, 4 k-points, spin-polarised, light settings): 6.6 min on 4 vCPUs (Intel Xeon).", "PBEsol+U relaxation (44 atoms, 24 k-points, spin-polarised, 7 steps): 38 s on 16 vCPUs (Intel Xeon).", "PBEsol+U single point with band energies, 2 runs (44 atoms, 54 k-points, spin-polarised): 47 s (bands at 10 k-points) and 1.8 min (bands at 74 k-points) on 16 vCPUs (Intel Xeon).", "PBEsol+U DFPT Γ-point phonons, permittivity and Born charges with their ground state (44 atoms, 54 k-points, further k-points of its own for the field's response, spin-polarised): 52 min on 16 vCPUs (Intel Xeon).", "Together these used 16 vCPU-hours."]}}